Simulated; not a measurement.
{"formula": "ScAlN2", "space_group": "Pmc2_1", "property": "Seebeck coefficient against doping and temperature", "of": {"carriers": "holes"}, "method": {"name": "Boltzmann equation at a constant relaxation time, on HSE06's bands with spin–orbit coupling, as our own script fitted them to its levels and r²SCAN's", "program": "The DFT code and BoltzTraP2 26.3.1"}, "notes": ["BoltzTraP2 interpolated the bands from 361 k-points that symmetry leaves distinct, and misses further points near the edges by about 1 meV.", "Each mass is that of one parabolic band with as many holes and the same conductivity or Seebeck coefficient.", "The values without an axis are for grains of all orientations side by side.", "While one sign of carrier conducts, the coefficient depends on how the relaxation time changes with energy, and not on its length. The second set of values has scattering in proportion to the density of states, which in doped crystals missed measurements by more, nearly always falling short, and sometimes had the wrong sign.", "Doping only moves the Fermi level in the static crystal's bands, which is crude at 10²¹ per cm³. Phonon drag and polarons are left out, and whether the crystal can be so doped or so heated isn't calculated.", "The remaining notes are on the crystal's structure and ground state.", "The gap in r²SCAN is typically 20 to 30% too narrow, by our tests."], "caution": "Some of these results are doubtful; see the notes after them.", "structure": {"cell": {"a": 3.323, "b": 5.904, "c": 4.952}, "sites": [["Sc", "2a", 0, 0.1755, 0], ["Al", "2b", 0.5, 0.3403, 0.4814], ["N", "2a", 0, 0.1831, 0.5643], ["N", "2b", 0.5, 0.3594, 0.1015]], "relaxed_in": "r²SCAN", "starting_structure": "an ordered model of a disordered alloy, made by putting other elements into a structure from the Materials Project or the Crystallography Open Database and relaxing it with the learned potential PET-OMat"}, "values": {"net_doping_per_cm3": [1e+18, 1e+19, 1e+20, 1e+21], "seebeck_coefficient_microvolt_per_K": {"300 K": [586, 391, 218, 96], "600 K": [718, 520, 327, 151], "900 K": [772, 574, 377, 187]}, "seebeck_coefficient_with_scattering_by_density_of_states_microvolt_per_K": {"300 K": [490, 294, 116, 39], "600 K": [610, 413, 222, 82], "900 K": [684, 486, 292, 122]}, "seebeck_coefficient_by_axis_microvolt_per_K": {"a": {"300 K": [559, 363, 185, 68], "600 K": [675, 477, 284, 114], "900 K": [740, 542, 346, 166]}, "b": {"300 K": [564, 368, 189, 73], "600 K": [680, 483, 290, 119], "900 K": [748, 550, 354, 175]}, "c": {"300 K": [601, 406, 234, 105], "600 K": [735, 537, 342, 161], "900 K": [781, 582, 385, 191]}}, "conductivity_over_relaxation_time_1e18_per_ohm_m_s": {"300 K": [0.021, 0.21, 2.0, 18], "600 K": [0.018, 0.18, 1.7, 16], "900 K": [0.015, 0.15, 1.5, 13]}, "conductivity_over_relaxation_time_by_axis_1e18_per_ohm_m_s": {"a": {"300 K": [0.0073, 0.073, 0.66, 4.1], "600 K": [0.0046, 0.046, 0.44, 3.1], "900 K": [0.0032, 0.032, 0.31, 2.5]}, "b": {"300 K": [0.016, 0.16, 1.5, 9.7], "600 K": [0.011, 0.11, 1.0, 7.6], "900 K": [0.0078, 0.077, 0.76, 6.2]}, "c": {"300 K": [0.038, 0.38, 3.9, 41], "600 K": [0.038, 0.38, 3.8, 36], "900 K": [0.033, 0.33, 3.3, 31]}}, "fermi_level_below_the_valence_band_top_eV": {"300 K": [-0.1, -0.04, 0.03, 0.14], "600 K": [-0.28, -0.16, -0.04, 0.11], "900 K": [-0.49, -0.31, -0.13, 0.07]}, "conductivity_mass_in_electron_masses": {"300 K": [1.4, 1.4, 1.4, 1.6], "600 K": [1.6, 1.6, 1.6, 1.8], "900 K": [1.9, 1.9, 1.9, 2.1]}, "seebeck_mass_in_electron_masses": {"300 K": [2.1, 2.1, 2.4, 3.4], "600 K": [2.9, 2.9, 2.9, 3.1], "900 K": [2.9, 2.9, 2.9, 2.9]}, "highest_power_factor_over_relaxation_time_1e10_W_per_m_K2_s": {"300 K": 17, "600 K": 36, "900 K": 47}, "doping_at_that_power_factor_per_cm3": {"300 K": 7e+20, "600 K": 9e+20, "900 K": 1e+21}, "seebeck_coefficient_at_that_power_factor_microvolt_per_K": {"300 K": 115, "600 K": 162, "900 K": 187}, "gap_of_these_bands_eV": 4.23}, "ground_state": {"method": "r²SCAN", "program": "dft", "energy_above_hull_meV_per_atom": 197, "magnetic_order": "none"}, "notes_on_the_results": {"notes": ["The bands are r²SCAN's, corrected by a fit to HSE06's own levels at 91 k-points. Near the edges the fit misses a point that is left out of it by about 9 meV, on average.", "The bands have a gap of 4.23 eV, against a gap of 3.42 eV in r²SCAN with spin–orbit coupling.", "Within 0.3 eV of their top, the valence bands have maxima at the zone-boundary point k = (0.5, 0.5, 0) (one valley) and at Γ (one valley, 0.09 eV lower). Here k is in the reciprocal axes of the conventional cell. Valleys with a barrier of under 15 meV between them count as one.", "The highest power factor is sought among the dopings of 10¹⁷ to 10²¹ per cm³ that give the coefficient the carriers' own sign, and leave the Fermi level within 0.5 eV of the gap. At 900 K it is still rising at one of those limits.", "The remaining notes are on the crystal's structure and ground state.", "Another structure of this formula, one from the Materials Project in space group Pna2_1, lies 20 meV per atom below the crystal."], "on_the_method": {"known_error": "In our only tests with gaps over 1 eV in r²SCAN, on three oxides and TiCoSb, whose gaps reach 2.2 eV, it fell short of all 14 measured coefficients, typically by a third."}}, "run_times": {"this_property": ["r²SCAN+SOC single point with band energies, 4 runs (8 atoms, 90 k-points): from 9 s (bands at 81 k-points) to 19 s (bands at 168 k-points) on 16 vCPUs (AMD EPYC), summing to 51 s.", "r²SCAN+SOC single point with band energies, 3 runs (8 atoms, 90 k-points): from 12 s (bands at 13 k-points) to 18 s (bands at 23 k-points) on 4 vCPUs (AMD EPYC), summing to 43 s.", "Gaussian-process model of a hybrid's correction to the bands, 4 runs: 2 to 6 s each on 4 vCPUs (AMD EPYC), summing to 15 s.", "HSE06+SOC single point with band energies, 3 runs (8 atoms, 64 k-points, light settings): from 57 s (bands at 20 k-points) to 66 s (bands at 28 k-points) on 16 vCPUs (AMD EPYC), summing to 3.0 min.", "BoltzTraP2, band interpolation and Boltzmann transport (8 atoms, 16 bands, 361 irreducible k-points): 36 s on 4 vCPUs (AMD EPYC).", "BoltzTraP2, band interpolation and search for valleys (8 atoms, 16 bands, 361 irreducible k-points): 28 s on 4 vCPUs (AMD EPYC).", "Together these used 70 vCPU-minutes."]}}